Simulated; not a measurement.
{"formula": "U2I6Br", "space_group": "P1", "property": "magnetic ground state among collinear orders", "method": {"name": "r²SCAN+U (U = 1 eV on uranium)", "program": "dft", "known_error": "On oxides and halides of Ce and uranium we have tested it on only two measured magnets, which are too few to give its error."}, "notes": ["The moments are spins alone, and a site's is that within a sphere whose radius is about 0.4 of its atom's shortest bond.", "A label such as U1 counts that element's sites, in the structure's order.", "The values with spin–orbit coupling rest on a further run, with no atom moved and the spins started along c. All the others leave it out. A small change in an actinide's spin doesn't show that the coupling matters little.", "The moments on uranium are the spins alone, without the orbital moment, which opposes the spin and is usually as large or larger. The real moments on uranium, and their order, may be quite different, or they may vanish.", "In our tests on UO₂, CeO₂ and CeF₃, the gap in r²SCAN+U was about 1 to 3 eV too narrow (against the measured gaps in Chen and Kaltsoyannis, J. Phys. Chem. C 126, 11426, 2022; Lukens et al., Chemical Science, 2023; and Itoh et al., Journal of Luminescence, 2009)."], "caution": "Some of these results are doubtful; see the notes after them.", "values": {"magnetic_order": "ferromagnetic", "kind_of_order_is_decided_in_this_method": false, "net_moment_μB_per_formula_unit": 5.0, "magnetisation_T": 0.12, "site_moments_μB": {"U1": 2.32, "U2": 2.46, "I1": -0.05, "I2": -0.06, "I3": -0.03, "I4": -0.04, "I5": -0.06, "I6": -0.03, "Br": -0.05}, "with_spin_orbit": {"sizes_of_spin_moments_μB": {"U": {"from": 2.2, "to": 2.34}}, "net_spin_moment_μB_per_formula_unit": 4.8}, "without_it_on_the_same_k_points": {"sizes_of_spin_moments_μB": {"U": {"from": 2.32, "to": 2.46}}, "net_spin_moment_μB_per_formula_unit": 5.0}}, "structure": {"cell": {"a": 7.775, "b": 8.765, "c": 8.396, "alpha": 108.59, "beta": 116.5, "gamma": 88.38}, "sites": [["U", "1a", 0, 0, 0], ["U", "1a", 0.2812, 0.1557, 0.5772], ["I", "1a", -0.0078, 0.8371, 0.2771], ["I", "1a", -0.0167, 0.3154, 0.3026], ["I", "1a", 0.0262, 0.2269, 0.788], ["I", "1a", 0.4429, 0.0777, 0.2824], ["I", "1a", 0.5465, 0.4558, 0.8288], ["I", "1a", 0.546, -0.0671, 0.7831], ["Br", "1a", 0.0462, 0.7269, 0.7717]], "relaxed_in": "r²SCAN+U (U = 1 eV on uranium)", "starting_structure": "a calculated one from the Alexandria database"}, "ground_state": {"method": "r²SCAN+U", "program": "dft", "energy_above_hull_meV_per_atom": 50}, "notes_on_the_results": {"notes": ["By their coarse meshes of k-points, the list's energies can be several meV off.", "The crystal's relaxation moved far from the starting structure.", "The magnetic order is undecided, since the lowest states are too close to rank with confidence. One of them has opposed spins and no net moment, and the values are for another.", "This is the lowest state found from 17 collinear starts. The list's distances and energies, per U, are from rougher runs with fewer k-points, on the structure relaxed from parallel spins. With the full k-points, and relaxed only where that promised a gain, the best other state lies 0.2 meV per U higher. The gap depends on the order: in r²SCAN+U and on the same k-points, another state, with opposed spins and no net moment, has a gap that is 0.08 eV wider. The list leaves out further states, from +0.1 up. In the list, the state at +69 is a metal.", "The electrons with a U may settle in several states, and this is the lowest that a search found in this cell."]}}